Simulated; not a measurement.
{"defect": "interstitial H", "place": "1.8 Å from the electrode's outer plane at interface 1", "stack": "orthorhombic Hf₀.₅Zr₀.₅O₂ between TiN(111) electrodes", "series": ["Interstitial H, in a stack of orthorhombic Hf₀.₅Zr₀.₅O₂ between TiN(111) electrodes, by its depth", "Interstitials at interface 1, in a stack of orthorhombic Hf₀.₅Zr₀.₅O₂ between TiN(111) electrodes, by the element", "Interstitial H at the interface, for orthorhombic Hf₀.₅Zr₀.₅O₂ between electrodes, by the electrode"], "model": "The clean cell has 356 atoms and an area of 160 Å², with sides of 15.2 and 10.5 Å. It repeats the electrode and the oxide with no vacuum, so it's a shorted capacitor with two interfaces, whose outer planes of metal are 17.9 Å apart. The electrode is 7 atomic planes of rock-salt TiN(111), ending in Ti. It's strained by +1.6% and +1.3% in the plane, to fit the oxide, which has r²SCAN's lattice. The oxide has its exact formula, with no further oxygen for the electrode. Its interior is polarised across the layers, from interface 2 towards interface 1, and its planes of Hf and Zr alternate. From interface 1 to 2, its planes of 12 cations have 12, 24, 24, 24, 24, 24 and 12 O atoms before, between and after them. The learned potential PET-MAD annealed its faces from 2200 K, with springs that kept the electrode whole and the layers from mixing. r²SCAN took the lowest of 3 such stacks, tried 28 local disturbances on it (none of the last round lowered it by over 0.06 eV), and relaxed its atoms and period. It is one model, and a real interface has many structures.", "method": "Plane-wave PAW DFT, with waves that fade out about a cutoff of 510 eV and end at 561, a shifted 2×2×1 k-mesh and 0.2 eV of Gaussian smearing, extrapolated to none. The meta-GGA r²SCAN relaxed all the atoms. The screened hybrid HSE06, the meta-GGA LAK and the GGA PBEsol are single points on its structures. Each functional's last run had a search for lower electronic states, and a free spin unless a note says otherwise. A hybrid gives the oxide the widest gap of these, and is the least suited to the metal. The learned potential PET-MAD tried it in 14 voids of this region, and relaxed 26 more starts around the best. r²SCAN relaxed 5 of the resulting forms. Before r²SCAN's lowest form was chosen, another learned potential relaxed 64 distortions of the best so far, and r²SCAN relaxed 3 of the new forms that it gave. The lattice is the clean stack's. Every formation energy includes r²SCAN's step to a 4×4×1 mesh, which is +0.01 eV. The oxide's band edges are its bulk's in the same functional, lined up by the potential at its inner atoms. The cell is neutral, so any charge on the defect comes from the electrodes, whose Fermi level sets it. Every value is for this cell's 6.3 × 10¹³ defects per cm², with no correction to a lone defect. Inside the oxide that density favours smaller charges, lowers a positive defect's levels and raises a negative one's. No value has vibrations or temperature.", "known_errors": "Against 10 measured barriers for electrons, in stacks with stoichiometric interfaces, HSE06 was 1.34 eV off on average (42% of their size), mostly too low. That failed our check, as it did no better between like cases than predicting no change. Against 8 measured barriers for electrons, in stacks with oxidised interfaces, HSE06 was 0.80 eV off on average (25% of their size), mostly too low. That failed our check, as it did no better between like cases than predicting no change. A defect's shift of the barrier had the measured sign in 9 of 9 cases in HSE06, as a median over sites, though 7 of those medians were under 0.1 eV. No formation energy or size of a shift was checked. Where this model's barriers differ from a real gate's, a defect inside the oxide can take another charge there, and its energy differs by about its charge times that. In r²SCAN, doubling the cell's area (at one k-point) lowered the formation energies of charged defects inside the oxide by 0.07 to 0.21 eV in HfO₂ (four cases, averaging 3.5% of their mean size) and by 0.4 to 0.5 eV in SiO₂ (three, 23%). It moved two in amorphous Al₂O₃ by −0.1 and +0.7 eV, the second of which had rebuilt the small cell's glass, and two at an interface by up to 0.06 eV. A harder search, from other random starts, agreed within 0.02 eV in 22 of 23 sampled cases, and lowered one O vacancy in a glass by 1.4 eV (23%). Both used only PET-MAD. Further starts from another learned potential lowered 5 of 50 cases by over 0.1 eV, by a median of 0.4 eV (19%) and up to 4.8, and the method says whether this case had those. No search annealed, so a lower form can still be missed, above all in a glass.", "notes": ["In HSE06, LAK, r²SCAN and PBEsol the oxide's inner atoms hold a little charge at the Fermi level, in the tails of the electrode's states or in states of their own.", "With a free spin HSE06 makes a false magnet of this electrode (0.10 μB on its average atom), so its values here have no spin.", "In LAK the spins of far atoms differ from the clean stack's, which adds noise to that energy."], "conventions": "A formation energy exchanges atoms with H₂ molecules. Edges and peaks count from the Fermi level, and the near atoms' places from the defect, with z rising through the oxide from interface 1 to 2. The barrier runs from the Fermi level to the oxide's conduction edge. The bands' shift fades towards a far electrode because the two are shorted. The barrier's shift follows that of the bands back to the nearer interface, and a positive one raises the electrode's effective work function. A peak is one in the density of Kohn–Sham states on the oxide's atoms near the defect, between −5 and +2.8 eV, and isn't a charge transition level. An orbital of both spins that lay wholly on those atoms would count as two states.", "formation_energy_eV": {"HSE06": -1.01, "LAK": -0.75, "r²SCAN": -0.87, "PBEsol": -0.94}, "electron_barrier_of_the_clean_interface_eV": {"HSE06": 0.73, "LAK": 0.5, "r²SCAN": 0.49, "PBEsol": 0.39}, "shift_of_that_barrier_eV": {"HSE06": 0.0, "LAK": 0.01, "r²SCAN": 0.0, "PBEsol": 0.0}, "agreement_of_the_functionals": {"formation_energy": "the same sign in all, with a spread of 0.26 eV, or 29% of its mean size", "shift_of_the_barrier": "within 0.02 eV of zero in all, with a spread of 0.01 eV"}, "relaxed_structure": {"r²SCAN": {"bonds_angstrom": {"H357": {"Ti139": 1.82, "Zr159": 2.05, "Zr164": 2.17}}, "broken_bonds_angstrom": {"Ti122–O149": 2.89, "Ti123–O149": 3.29, "Ti139–O148": 2.74}, "largest_move_of_a_host_atom_angstrom": {"within 5 Å": 0.8, "beyond": 0.18}, "near_atoms_angstrom": {"H357": [0.0, 0.0, 0.0], "Ti139": [-0.33, 0.34, -1.75], "Zr159": [-1.78, -0.65, 0.78], "Zr164": [0.82, 1.74, 1.01], "O176": [-0.58, 0.65, 2.09], "O148": [-2.43, 1.17, -0.19], "O171": [-0.5, -1.98, 1.86], "O149": [2.1, -2.08, 0.19], "O187": [2.05, 0.32, 2.2], "Ti138": [1.2, -2.25, -1.69], "N118": [1.16, -0.53, -2.85], "Ti123": [2.72, 0.4, -1.88], "Hf198": [0.65, -0.77, 3.27], "Ti134": [-1.86, -2.33, -1.72], "N114": [-1.87, -0.57, -2.89], "N119": [-0.37, 2.07, -2.89], "Zr163": [3.49, -0.52, 0.65]}}}, "other_minima_without_the_electronic_search": {"r²SCAN": [{"eV_higher": 0.14, "bonded_to": "three Ti and one Zr"}, {"eV_higher": 0.17, "bonded_to": "three Ti and one Zr"}]}, "electrons": {"HSE06": {"oxide_edges_nearest_the_defect_in_the_clean_stack_eV": {"valence": -4.83, "conduction": 0.73}, "those_edges_as_the_layer_of_defects_shifts_them_eV": {"valence": -4.83, "conduction": 0.73}, "peaks_that_it_adds_in_that_gap": "none found", "bader_electrons_gained_by_the_electrode": 0.16, "bader_charges": {"H357": -0.67, "Ti139": 1.46, "Zr159": 2.11, "Zr164": 1.82}, "their_changes_from_the_clean_stack": {"Ti139": 0.26, "Zr159": 0.29, "Zr164": 0.07}, "shift_of_the_oxide's_bands_eV_by_distance_from_that_interface": {"4 Å": 0.0, "7 Å": 0.01, "9 Å": 0.01, "12 Å": 0.01, "14 Å": 0.01}}, "LAK": {"oxide_edges_nearest_the_defect_in_the_clean_stack_eV": {"valence": -4.08, "conduction": 0.5}, "those_edges_as_the_layer_of_defects_shifts_them_eV": {"valence": -4.07, "conduction": 0.5}, "peaks_that_it_adds_in_that_gap": "none found", "bader_electrons_gained_by_the_electrode": 0.16, "bader_charges": {"H357": -0.71, "Ti139": 1.51, "Zr159": 2.09, "Zr164": 1.77}, "their_changes_from_the_clean_stack": {"Ti139": 0.27, "Zr159": 0.31, "Zr164": 0.1}, "spin_on_the_near_atoms_muB": 0.43, "shift_of_the_oxide's_bands_eV_by_distance_from_that_interface": {"4 Å": 0.01, "7 Å": 0.01, "9 Å": 0.01, "12 Å": 0.0, "14 Å": 0.0}}, "r²SCAN": {"oxide_edges_nearest_the_defect_in_the_clean_stack_eV": {"valence": -3.97, "conduction": 0.49}, "those_edges_as_the_layer_of_defects_shifts_them_eV": {"valence": -3.96, "conduction": 0.49}, "peaks_that_it_adds_in_that_gap": "none found", "bader_electrons_gained_by_the_electrode": 0.17, "bader_charges": {"H357": -0.68, "Ti139": 1.43, "Zr159": 2.08, "Zr164": 1.78}, "their_changes_from_the_clean_stack": {"Ti139": 0.25, "Zr159": 0.29, "Zr164": 0.1}, "spin_on_the_near_atoms_muB": 0.01, "shift_of_the_oxide's_bands_eV_by_distance_from_that_interface": {"4 Å": 0.0, "7 Å": 0.01, "9 Å": 0.01, "12 Å": 0.01, "14 Å": 0.01}}, "PBEsol": {"oxide_edges_nearest_the_defect_in_the_clean_stack_eV": {"valence": -3.49, "conduction": 0.39}, "those_edges_as_the_layer_of_defects_shifts_them_eV": {"valence": -3.49, "conduction": 0.39}, "peaks_that_it_adds_in_that_gap": "none found", "bader_electrons_gained_by_the_electrode": 0.14, "bader_charges": {"H357": -0.63, "Ti139": 1.32, "Zr159": 2.0, "Zr164": 1.75}, "their_changes_from_the_clean_stack": {"Ti139": 0.21, "Zr159": 0.26, "Zr164": 0.09}, "spin_on_the_near_atoms_muB": 0.0, "shift_of_the_oxide's_bands_eV_by_distance_from_that_interface": {"4 Å": 0.0, "7 Å": 0.0, "9 Å": 0.01, "12 Å": 0.0, "14 Å": 0.01}}}, "run_times": ["survey of an interstitial's places with the learned potential PET-MAD (357 atoms): 136 s on 16 vCPUs (Intel Xeon).", "search of the defect's forms with the learned potential PET-MAD (357 atoms): 419 s on 16 vCPUs (AMD EPYC).", "relaxation with r²SCAN (356 atoms): 15 s on one H200.", "single point with r²SCAN, 2 runs (356 to 357 atoms): 3,447 to 3,604 s each on 32 vCPUs (AMD EPYC, Intel Xeon).", "relaxation with r²SCAN, 8 runs (357 atoms): 1,273 to 4,154 s each on 32 vCPUs (AMD EPYC, Intel Xeon).", "relaxations with a learned potential, and not DFT (357 atoms): 17 s on one shared H100.", "single point with r²SCAN, 2 runs (356 to 357 atoms): 131 to 243 s each on one H200.", "single point with HSE06, 3 runs (356 to 357 atoms): 126 to 2,699 s each on one H200.", "single point with LAK, 2 runs (356 to 357 atoms): 6,548 to 8,850 s each on 32 vCPUs (AMD EPYC, Intel Xeon).", "single point with PBEsol, 2 runs (356 to 357 atoms): 561 to 891 s each on 32 vCPUs (AMD EPYC, Intel Xeon)."]}